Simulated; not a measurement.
{"formula": "SrPuBr4", "space_group": "R-3m", "property": "magnetic ground state among collinear orders", "method": {"name": "r²SCAN+rVV10", "program": "dft", "known_error": "On compounds of Ce, Yb and the actinides in our tests, it told rightly whether a magnet has a net moment or is an antiferromagnet in 29 of 41, and gave moments to 30 of 43 that have no magnetic order."}, "notes": ["The moments are spins alone, and a site's is that within a sphere whose radius is about 0.4 of its atom's shortest bond.", "The values with spin–orbit coupling rest on a further run, with no atom moved and the spins started along c. All the others leave it out. A small change in an actinide's spin doesn't show that the coupling matters little.", "A partly filled 5f shell has several states in r²SCAN, and a calculation can end in one that is up to 0.1 eV per atom above the lowest, with another gap and another ranking of the magnetic orders. In our tests, r²SCAN put plutonium's dihalides, Pu₂Cl₅ and Pu₂Br₅ 50 to 150 meV per atom below mixtures of the metal and the trihalide. That is doubtful, since a study of the phase diagram of Pu and PuCl₃ found no lower chloride (Los Alamos report LADC-5728).", "The moments on plutonium are the spins alone, without the orbital moment, which opposes the spin and is usually as large or larger. The real moments on plutonium, and their order, may be quite different, or they may vanish. With five 5f electrons plutonium's real moment is about 1 μB at most, and with six it is zero, so a larger spin here doesn't mean a larger real moment.", "r²SCAN puts the filled 5f levels of plutonium too high and the empty ones too low, so the real gap may be much wider than r²SCAN's, as it was by 1.5 to 2 eV in our tests of three dioxides.", "With spin–orbit coupling a gap in r²SCAN+rVV10 is usually too narrow, so it needn't be nearer the real one than the gap without."], "caution": "Some of these results are doubtful; see the notes after them.", "structure": {"cell": {"a": 5.139, "c": 25.416}, "sites": [["Sr", "3a", 0, 0, 0], ["Pu", "3b", 0, 0, 0.5], ["Br", "6c", 0, 0, 0.1257], ["Br", "6c", 0, 0, 0.3763]], "relaxed_in": "r²SCAN+rVV10", "starting_structure": "a calculated one from the Alexandria database"}, "values": {"magnetic_order": "ferromagnetic", "kind_of_order_is_decided_in_this_method": false, "net_moment_μB_per_formula_unit": 6.0, "magnetisation_T": 0.36, "site_moments_μB": {"Pu": 5.63}, "with_spin_orbit": {"sizes_of_spin_moments_μB": {"Pu": 5.45}, "net_spin_moment_μB_per_formula_unit": 5.87}, "without_it_on_the_same_k_points": {"sizes_of_spin_moments_μB": {"Pu": 5.63}, "net_spin_moment_μB_per_formula_unit": 6.0}, "list_of_orders": [{"order": "parallel spins", "energy_meV_per_magnetic_atom": 0}, {"order": "spins opposed in none of the Pu–Pu pairs at 5.14 Å and all at 8.98 Å", "energy_meV_per_magnetic_atom": 0.5}, {"order": "spins opposed in 1/3 of the Pu–Pu pairs at 5.14 Å and 1/6 at 8.98 Å", "energy_meV_per_magnetic_atom": 6.5}, {"order": "spins opposed in 2/3 of the Pu–Pu pairs at 5.14 Å and 2/3 at 8.98 Å", "energy_meV_per_magnetic_atom": 12.1}]}, "ground_state": {"method": "r²SCAN+rVV10", "program": "dft", "energy_above_hull_meV_per_atom": 20}, "notes_on_the_results": {"notes": ["By their coarse meshes of k-points, the list's energies can be several meV off.", "The crystal's relaxation began in space group C2/m with 6 atoms in the primitive cell, and ended within 0.03 Å of the higher symmetry of space group R-3m.", "The crystal's strongest bonds, judged by their lengths, formed layers before its relaxation, and now form a three-dimensional network.", "The magnetic order is undecided, since the lowest states are too close to rank with confidence. One of them has opposed spins and no net moment, and the values are for another.", "This is the lowest state found from nine collinear starts. The list's distances and energies, per Pu, are from rougher runs with fewer k-points, on the structure relaxed from parallel spins. With the two compared states relaxed and with the full k-points, the best other state lies 0.5 meV per Pu higher. The gap depends on the order: in r²SCAN+rVV10 and on the same k-points, another state, with opposed spins and no net moment, has a gap that is 0.13 eV wider. The list leaves out further states, from +12.4 up."]}}